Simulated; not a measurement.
{"fragment": "MoO2Cl2", "formula": "MoO2Cl2", "covered_by": "O*, 12 in the cell, or 10.8 a nm²", "face": "Mo(321)", "about": "Part of a network of reactions for the thermal atomic layer deposition of Mo on itself. The slab was cut from the crystal at rev-vdW-DF2's lattice (a = 3.149 Å), and is 8.2 Å thick, with its lowest 45% of atoms held. It has narrow (110) terraces, between close-packed steps. In rev-vdW-DF2's tests of this slab with Cl, CO and an adatom, a finer k-mesh than the energies' moved an energy of adsorption by up to 0.02 eV (0.9%), a wider cell (where the site was the same) by 0.010 eV (0.5%), and more held layers by 0.007 eV (0.4%), where the percentages are of those energies' mean size.", "method": "Plane-wave PAW DFT in our DFT code. rev-vdW-DF2 made the structures and vibrations, from starts that learned potentials proposed, and r²SCAN+rVV10, optB88-vdW and RPBE are single points on those structures. optB88-vdW is close kin to rev-vdW-DF2, so their agreement shows little. RPBE has no dispersion, so it binds large fragments too weakly, to the slab and to each other. A star marks what is adsorbed. Energies are electronic, with no zero-point energy unless they say so. PET-MAD ran with D3 dispersion. The slab is Mo66, with its lowest 30 atoms held, in a cell of 1.11 nm² by 25 Å, with a dipole correction. Its k-mesh is 2×2 shifted for structures and 3×3 for energies, which are extrapolated from a Gaussian smearing of 0.2 eV. Each energy had a search for lower electronic states. rev-vdW-DF2's also tested for a magnet, and the other methods have spin only where it found one. In a bond or a structure the slab's atoms are marked (s) and the layer's (l), and z is from the slab's highest atom under the layer alone. Atoms count as bonded within 1.22 times the sum of their covalent radii plus 0.1 Å, and hollows of different stacking aren't told apart. Wavenumbers are with the slab held still, so by the reduced mass the stretch of a bond to one of its atoms is too low, by up to about half where that atom is much the lighter. The layer is held still too, so the stretch of a heavy atom's bond to one of its light atoms can be several times too low. The layer's copies are spectators, and whatever the equation names is added to them. Every structure has that same count, which stay whole on the slab but are arranged anew, and its energy is taken against the layer alone, as its own search arranged it, which needn't be the lowest way. What is added can squeeze the spectators into the rest of a small cell, which can cost more than on a wide face at this coverage. Only a metal atom that is added, bare or in a complex, may bond to spectators, and not if one of its ligands is their like. Any other bond to one counts as another species, and so as another step. Whether such a layer would form, or last at a process's temperature, isn't tested here.", "the_layer_alone_in_rev-vdW-DF2": {"copies_by_their_bonds": {"O to 3 Mo": 12}}, "known_errors": ["Against 9 binding energies of H, O and small molecules on Ru, Rh and Ir, derived from measurements, the mean absolute error was 0.33 eV (29% of the mean size) in rev-vdW-DF2, 0.49 (43%) in r²SCAN+rVV10, 0.33 (29%) in optB88-vdW and 0.29 (25%) in RPBE. In rev-vdW-DF2, all of them were too strong. RPBE's error is mostly that of NH₃ and two alkanes, which it binds too weakly or not at all. In rev-vdW-DF2, 7 differences between them of over 0.2 eV (0.61 on average) were 25% off, and 100% had the right sign. So rev-vdW-DF2 missed our pass mark (0.2 eV and 25%, with differences under 50% off and 85% right in sign). Trends between faces are barely tested. No measured case had a halogen, a precursor or a large ligand, or was on Mo or a compound.", "In all 26 whole reactions that were checked against tabulated enthalpies (of metal halides, carbonyls and RuO₄), all four methods put the way from the gaseous precursor to the film too far uphill, by a mean 1.6 to 1.9 eV a molecule (47% to 57% of the mean size). Their spread doesn't show this error, and how it's shared among the steps is unknown.", "That check is of clean faces. Among spectators only two values were checked, water's binding among O on Ru and CO's barrier to burning among O on Rh (with 0.44 of a layer, against the measured 0.5), and the mean absolute error was 0.18 eV (20% of the mean size) in rev-vdW-DF2, 0.33 (37%) in r²SCAN+rVV10, 0.18 (21%) in optB88-vdW and 0.27 (30%) in RPBE. These are too few for a pass.", "A lower arrangement may exist. A fragment that is no step's reactant has seldom had such a start.", "Of 161 random states and tops on covered faces, a search twice as long from another seed found one lower by over 0.1 eV for 29 (18%), by 1.12 eV at most, and only a higher one for 25. It found one for 1 of the 2 that had none.", "In 14 random cases with no spin in the narrower cells, VASP's r²SCAN+rVV10 gave the saddles' heights over their two ends within 0.008 eV of this program's on average (1.0% of their mean size), and 0.04 eV at worst."], "search": "The learned potential PET-MAD relaxed 56 starts, and then 48 changes to the lowest. The starts brought the free molecule down onto the layer or into a hole in it, or took its poses from the clean face, so a lower form may lie behind a barrier. Some were set aside, as it bonded to a spectator (29 starts); it broke up (2 starts); two spectators came within bonding distance (2 starts). Another learned potential relaxed the lowest again. DFT relaxed 4 of the proposed structures.", "reaction": "MoO2Cl2(g) → MoO2Cl2*", "its_energy_eV": {"covered": {"rev-vdW-DF2": -2.63, "r²SCAN+rVV10": -3.09, "optB88-vdW": -2.61, "RPBE": -0.34, "range": "2.75 eV, 127% of their mean size (0.48 eV without RPBE)", "signs": "agree"}, "clean": {"rev-vdW-DF2": -6.17, "r²SCAN+rVV10": -6.82, "optB88-vdW": -6.09, "RPBE": -4.15}}, "rise_from_the_clean_face_eV": {"rev-vdW-DF2": 3.54, "r²SCAN+rVV10": 3.73, "optB88-vdW": 3.48, "RPBE": 3.81, "range": "0.33 eV, 9% of their mean size (0.25 eV without RPBE)", "signs": "agree"}, "entrance": "PET-MAD pressed the molecule through the layer onto the slab and lifted it off in several ways, and DFT relaxed only the highest point of the lowest one or two, with the height of its centre held and springs that keep its bonds from stretching far, which can raise it. A point whose layer then moved by over 0.8 Å is passed over, so the easiest way in may be lower. It lay 3.9 Å from the slab, and at 0.35 eV against the free molecule in rev-vdW-DF2. It was still 2.8 Å above the layer there, so that energy probably comes from bending the molecule or rearranging the layer, which weren't told apart. It may be a real cost of getting ready to bind, or may be the search's.", "in_rev-vdW-DF2": {"bonded": "Mo to 4 Mo; Cl to 2 Mo (×2); O to 2 Mo (×2)", "bonded_on_the_clean_face": "Mo to 6 Mo; Cl to 1 Mo; Cl to 2 Mo; O to 2 Mo (×2)", "bonds_to_the_slab_Å": {"Mo1–Mo(s)": [2.57, 2.72, 2.93, 2.94], "Cl2–Mo(s)": [2.56, 2.57], "Cl3–Mo(s)": [2.52, 2.54], "O4–Mo(s)": [2.01, 2.08], "O5–Mo(s)": [2.01, 2.11]}, "own_bonds_Å": {"Mo1–Cl2": 2.49, "Mo1–Cl3": 2.51, "Mo1–O4": 2.02, "Mo1–O5": 1.99}, "bader_charge_e": -1.82, "bader_charges_e": {"Mo1": 1.16, "Cl2": -0.5, "Cl3": -0.47, "O4": -1.0, "O5": -1.02}, "work_function_eV": {"the_layer_alone": 5.36, "with_it": 5.74}, "wavenumbers_cm-1": "107 121 160 165 178 210 218 261 284 307 325 460 478 520 539", "to_the_nearest_spectators_Å": ["O5–O(l) 2.71", "Cl3–O(l) 2.92", "Mo1–O(l) 2.93"], "structure_Å": "Mo1 0.00 0.00 0.89; Cl2 2.44 0.17 1.40; Cl3 -0.06 -2.24 2.01; O4 -1.95 -0.30 1.31; O5 0.37 1.95 0.69; Mo(s) 0.76 -1.27 -1.63; Mo(s) -1.23 0.52 -1.72; Mo(s) 1.72 1.27 -0.79; Mo(s) -1.54 -1.85 -0.02; Mo(s) 3.63 -0.63 -0.74; Mo(s) 0.58 -3.70 0.05; Mo(s) -3.48 0.07 0.07; Mo(s) -0.33 3.03 -0.85; O(l) -0.96 4.30 0.58; O(l) 1.77 -4.42 1.38; O(l) -2.06 1.71 -0.29"}, "doubts": ["Some of these results are doubtful; see the notes after them."], "notes_on_the_results": {"doubts": ["In rev-vdW-DF2 1 of 4 starts of MoO2Cl2* didn't stay as they were. The lowest of those became MoO2* + 2 Cl*, 0.48 eV below the given state, which may be short-lived.", "In rev-vdW-DF2 2 of 5 starts of MoO2Cl2* on the clean face didn't stay as they were. The lowest of those became MoO2Cl* + Cl*, 0.04 eV above the given state, which may be short-lived.", "On PET-MAD 71 of 112 starts of MoO2Cl2* on the clean face broke up, so it may split as it lands. Its state is only the lowest that stayed whole."]}, "run_times": ["a search for a fragment's layers with the learned potential PET-MAD (92 atoms): 1,956 s on 16 vCPUs (AMD EPYC).", "anneals by molecular dynamics, and relaxations with a learned potential, and not DFT (78 atoms): 146 s on one shared H100.", "relaxations with a learned potential, and not DFT, 2 runs (78 to 83 atoms): 1 to 2 s each on one shared H100.", "rev-vdW-DF2 relaxation of a slab in our DFT code, 9 runs (78 to 83 atoms): 87 to 444 s each on 16 vCPUs (AMD EPYC, Intel Xeon).", "rev-vdW-DF2 single point on a slab in our DFT code, with a search for lower electronic states, 7 runs (78 to 83 atoms): 26 to 1,154 s each on 16 vCPUs (AMD EPYC, Intel Xeon).", "a search for a fragment's poses with the learned potential PET-MAD (71 atoms): 1,228 s on 16 vCPUs (AMD EPYC).", "a search for a fragment's poses among spectators with the learned potential PET-MAD (83 atoms): 671 s on 16 vCPUs (AMD EPYC).", "r²SCAN+rVV10 single point on a slab in our DFT code, with a search for lower electronic states, 4 runs (78 to 83 atoms): 219 to 383 s each on 16 vCPUs (AMD EPYC, Intel Xeon).", "optB88-vdW single point on a slab in our DFT code, with a search for lower electronic states, 4 runs (78 to 83 atoms): 60 to 95 s each on 16 vCPUs (AMD EPYC, Intel Xeon).", "RPBE single point on a slab in our DFT code, with a search for lower electronic states, 4 runs (78 to 83 atoms): 43 to 58 s each on 16 vCPUs (AMD EPYC).", "rev-vdW-DF2 force constants of an adsorbate by finite differences in our DFT code (83 atoms): 547 s on 16 vCPUs (AMD EPYC).", "rev-vdW-DF2 relaxation with a molecule's height held in our DFT code, with the learned potential PET-MAD choosing the steps (83 atoms): 184 s on 16 vCPUs (AMD EPYC)."]}